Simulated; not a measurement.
{"formula": "Ba2Ca2Sb2O", "space_group": "I4/mmm", "property": "electronic permittivity and Born charges", "method": {"name": "HSE06 perturbation theory, with the ions held, on the structure from r²SCAN+rVV10", "program": "dft", "known_error": "In our tests of HSE06 on 19 crystals without moments, the electronic permittivity was typically 2% from the measured one, and at worst 35% too low."}, "notes": ["The indices and the reflectance, at normal incidence, hold well below the gap and above the vibrations, and the polarisability is by Clausius and Mossotti's relation. A single permittivity is a mean over directions, and the single index and the reflectance follow from the mean electronic permittivity. The principal indices are listed lowest first, and the birefringence is their spread.", "Tensors have x along a and y in the plane of a and b, and a Born tensor is that of the atom at its site's listed position, with a row for each direction of the field.", "The structure's stability wasn't tested in HSE06.", "The values leave out spin–orbit coupling.", "The remaining notes are on the crystal's structure and ground state.", "Without spin–orbit coupling, a narrow gap in r²SCAN+rVV10 of a compound of Sb, Te, Hg or Tl can be too wide as well as too narrow.", "With spin–orbit coupling a gap in r²SCAN+rVV10 is usually too narrow, so it needn't be nearer the real one than the gap without."], "caution": "Some of these results are doubtful; see the notes after them.", "structure": {"cell": {"a": 4.881, "c": 17.634}, "sites": [["Ba", "4e", 0, 0, 0.1651], ["Ca", "4c", 0, 0.5, 0], ["Sb", "4e", 0, 0, 0.3732], ["O", "2a", 0, 0, 0]], "relaxed_in": "r²SCAN+rVV10", "starting_structure": "a calculated one, made by putting other elements into a structure from the Materials Project or the Crystallography Open Database and relaxing it with the learned potential PET-OMat"}, "values": {"electronic_permittivity": 7.61, "refractive_index": 2.76, "principal_refractive_indices": [2.596, 2.836, 2.836], "birefringence": 0.24, "reflectance_below_the_gap": 0.219, "electronic_polarisability_Å3_per_formula_unit": 34.5, "electronic_permittivity_tensor": [[8.04, 0, 0], [0, 8.04, 0], [0, 0, 6.74]], "born_charges_e": [{"site": "Ba", "mean": 2.55, "tensor": [[2.68, 0, 0], [0, 2.68, 0], [0, 0, 2.3]]}, {"site": "Ca", "mean": 2.21, "tensor": [[2.69, 0, 0], [0, 1.89, 0], [0, 0, 2.05]]}, {"site": "Sb", "mean": -3.2, "tensor": [[-3.35, 0, 0], [0, -3.35, 0], [0, 0, -2.9]]}, {"site": "O", "mean": -3.12, "tensor": [[-3.23, 0, 0], [0, -3.23, 0], [0, 0, -2.89]]}]}, "ground_state": {"method": "r²SCAN+rVV10", "program": "dft", "energy_above_hull_meV_per_atom": 0, "magnetic_order": "none"}, "notes_on_the_results": {"notes": ["Where the gap without exact exchange is narrow or closed, as it is here, HSE06's electronic permittivity can be far off."]}, "run_times": {"this_property": ["HSE06 single point (7 atoms, 75 k-points): 13 s on 16 vCPUs (AMD EPYC).", "HSE06 DFPT permittivity and Born charges with their ground state (7 atoms, 75 k-points, 144-point k-mesh for the field's response in a reduced basis, 6,160-point k-mesh for the sum of the electric susceptibility, 3×3×3 k-mesh for the exact exchange in that response): 22 min on 32 vCPUs (AMD EPYC).", "Together these used 12 vCPU-hours."]}}